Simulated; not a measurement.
{"formula": "BaZnBe2(BO3)2F2", "space_group": "P-3", "property": "infrared spectrum", "method": {"name": "r²SCAN, from the harmonic vibrations at Γ and the Born charges", "program": "dft", "known_error": "In our tests of r²SCAN on 200 measured infrared and Raman lines of 41 crystals, half of the frequencies were within 1.6% and nine in ten within 7%, soft ones worst, but no intensity was compared with a measurement."}, "notes": ["By symmetry, the optical modes are 6Ag + 6Eg, seen in Raman spectra alone; and 7Au + 7Eu, seen in infrared spectra alone.", "Only a few kinds of bond are examined in naming a mode's motion, so it may also stretch others.", "The lines are at their harmonic, transverse frequencies. Stability away from Γ wasn't calculated. Intensities are areas, averaged over directions and for a mole of the formula as it's written. A relative one has the largest as 100, and is null where symmetry forbids the line. Brackets give the direction of the field that is absorbed. Only the main shares of the kinetic energy are given.", "The remaining notes are on the crystal's structure and ground state.", "The gap in r²SCAN is typically 20 to 30% too narrow, by our tests."], "structure": {"cell": {"a": 4.598, "c": 7.686}, "sites": [["Ba", "1a", 0, 0, 0], ["Zn", "1b", 0, 0, 0.5], ["Be", "2d", "1/3", "2/3", 0.2758], ["B", "2d", "1/3", "2/3", 0.6715], ["O", "6g", 0.0263, 0.375, 0.6719], ["F", "2d", "1/3", "2/3", 0.0652]], "relaxed_in": "r²SCAN", "starting_structure": "a calculated one from the Open Quantum Materials Database"}, "values": {"infrared_active_lines": 14, "strongest_line_cm-1": 1250, "its_intensity_km_per_mol": 4756, "total_intensity_km_per_mol": 10093, "highest_polar_longitudinal_frequency_cm-1": 1381, "lines": [{"frequency_cm-1": 99, "symmetry": "Eu (⊥ c)", "relative_intensity": 0, "raman_active": false, "kinetic_energy": "Ba 48%, Zn 24%, O 20%"}, {"frequency_cm-1": 109, "symmetry": "Au (∥ c)", "relative_intensity": 4, "raman_active": false, "kinetic_energy": "Ba 59%, O 27%"}, {"frequency_cm-1": 150, "symmetry": "Eg", "relative_intensity": null, "raman_active": true, "kinetic_energy": "O 74%", "motion": "shifts BO₃ groups"}, {"frequency_cm-1": 183, "symmetry": "Eu (⊥ c)", "relative_intensity": 3, "raman_active": false, "kinetic_energy": "O 48%, Zn 30%"}, {"frequency_cm-1": 207, "symmetry": "Eu (⊥ c)", "relative_intensity": 12, "raman_active": false, "kinetic_energy": "F 39%, Zn 27%, O 19%"}, {"frequency_cm-1": 215, "symmetry": "Au (∥ c)", "relative_intensity": 3, "raman_active": false, "kinetic_energy": "Zn 79%"}, {"frequency_cm-1": 233, "symmetry": "Ag", "relative_intensity": null, "raman_active": true, "kinetic_energy": "O 42%, F 34%"}, {"frequency_cm-1": 236, "symmetry": "Eg", "relative_intensity": null, "raman_active": true, "kinetic_energy": "F 51%, O 48%"}, {"frequency_cm-1": 335, "symmetry": "Eu (⊥ c)", "relative_intensity": 1, "raman_active": false, "kinetic_energy": "O 61%, F 33%"}, {"frequency_cm-1": 365, "symmetry": "Eg", "relative_intensity": null, "raman_active": true, "kinetic_energy": "O 52%, F 46%"}, {"frequency_cm-1": 372, "symmetry": "Au (∥ c)", "relative_intensity": 0, "raman_active": false, "kinetic_energy": "O 49%, F 44%"}, {"frequency_cm-1": 374, "symmetry": "Ag", "relative_intensity": null, "raman_active": true, "kinetic_energy": "O 50%, F 41%"}, {"frequency_cm-1": 497, "symmetry": "Au (∥ c)", "relative_intensity": 0, "raman_active": false, "kinetic_energy": "O 65%, F 23%", "motion": "turns BO₃ groups"}, {"frequency_cm-1": 515, "symmetry": "Ag", "relative_intensity": null, "raman_active": true, "kinetic_energy": "O 77%, F 16%", "motion": "turns BO₃ groups"}, {"frequency_cm-1": 649, "symmetry": "Eg", "relative_intensity": null, "raman_active": true, "kinetic_energy": "O 69%, Be 23%", "motion": "bends BO₃ groups"}, {"frequency_cm-1": 651, "symmetry": "Eu (⊥ c)", "relative_intensity": 16, "raman_active": false, "kinetic_energy": "O 66%, Be 26%", "motion": "bends BO₃ groups"}, {"frequency_cm-1": 654, "symmetry": "Au (∥ c)", "relative_intensity": 23, "raman_active": false, "kinetic_energy": "Be 86%", "motion": "stretches Be–F"}, {"frequency_cm-1": 661, "symmetry": "Ag", "relative_intensity": null, "raman_active": true, "kinetic_energy": "Be 50%, B 39%", "motion": "stretches Be–F"}, {"frequency_cm-1": 737, "symmetry": "Au (∥ c)", "relative_intensity": 4, "raman_active": false, "kinetic_energy": "B 74%, O 22%", "motion": "bends BO₃ groups"}, {"frequency_cm-1": 796, "symmetry": "Eu (⊥ c)", "relative_intensity": 45, "raman_active": false, "kinetic_energy": "Be 63%, O 35%", "motion": "stretches Be–O"}, {"frequency_cm-1": 796, "symmetry": "Eg", "relative_intensity": null, "raman_active": true, "kinetic_energy": "Be 65%, O 32%", "motion": "stretches Be–O"}, {"frequency_cm-1": 804, "symmetry": "Ag", "relative_intensity": null, "raman_active": true, "kinetic_energy": "B 35%, Be 33%, O 29%", "motion": "bends BO₃ groups"}, {"frequency_cm-1": 967, "symmetry": "Ag", "relative_intensity": null, "raman_active": true, "kinetic_energy": "O 98%", "motion": "stretches B–O symmetrically"}, {"frequency_cm-1": 969, "symmetry": "Au (∥ c)", "relative_intensity": 0, "raman_active": false, "kinetic_energy": "O 99%", "motion": "stretches B–O symmetrically"}, {"frequency_cm-1": 1250, "symmetry": "Eu (⊥ c)", "relative_intensity": 100, "raman_active": false, "kinetic_energy": "B 74%, O 26%", "motion": "stretches B–O antisymmetrically"}, {"frequency_cm-1": 1254, "symmetry": "Eg", "relative_intensity": null, "raman_active": true, "kinetic_energy": "B 75%, O 25%", "motion": "stretches B–O antisymmetrically"}]}, "ground_state": {"method": "r²SCAN", "program": "dft", "energy_above_hull_meV_per_atom": 0, "magnetic_order": "none"}, "notes_on_the_results": {"notes": ["The Born charges, as means over directions and each element's atoms, are 2.79 for Ba, 2.34 for Zn, 1.92 for Be, 2.13 for B, −1.78 for O and −1.29 for F. A line's dipole needn't follow from the mean Born charges, since their principal values run from 0.76 to 2.82 for B and from −2.49 to −1.18 for O."]}, "run_times": {"this_property": ["r²SCAN DFPT Γ-point phonons, permittivity and Born charges with their ground state (14 atoms, 75 k-points, further k-points of its own for the field's response): 19 s on 16 vCPUs (AMD EPYC)."]}}